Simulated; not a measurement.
{"formula": "Tm5Ir4Si10", "space_group": "P4/mbm", "property": "Mössbauer parameters", "of": {"nucleus": "193Ir"}, "method": {"name": "r²SCAN", "program": "our DFT code", "known_error": "These runs use's own PAW data, which differ from the ground state's."}, "notes": ["Spin–orbit coupling is left out, which can move the gradients at and beside Ir. In our tests it moved some heavy elements' by next to nothing, and Bi's in Bi₂Se₃ by over half.", "The remaining notes are on the crystal's structure and ground state.", "Tm is calculated as trivalent, with its 4f electrons held in the core, so their moment and levels are left out. Its PAW file is pslibrary's, regenerated with an added f projector that was set by agreement with VASP.", "The ground state's values with spin–orbit coupling are our DFT code's without it, plus the changes that VASP finds in r²SCAN, since our DFT code can't add it with our PAW files that hold 4f electrons in the core."], "values": {"sites": {"Ir": {"isomer_shift_mm_per_s": 0.57, "quadrupole_splitting_mm_per_s": -1.36, "Vzz_1e21_V_per_m2": -8.49, "asymmetry": 0.48, "Vzz_axis": "at right angles to c"}}}, "structure": {"cell": {"a": 12.52, "c": 4.206}, "sites": [["Tm", "2a", 0, 0, 0], ["Tm", "4h", 0.115, 0.615, 0.5], ["Tm", "4h", 0.3256, 0.8256, 0.5], ["Ir", "8i", 0.0198, 0.2449, 0], ["Si", "4g", 0.4337, 0.9337, 0], ["Si", "8i", 0.1645, 0.7987, 0], ["Si", "8j", 0.0033, 0.1557, 0.5]], "relaxed_in": "r²SCAN", "starting_structure": "a calculated one from the Materials Project"}, "ground_state": {"method": "r²SCAN", "program": "our DFT code", "energy_above_hull_meV_per_atom": 6, "magnetic_order_without_4f_moments": "none"}, "notes_on_the_results": {"notes": ["The parameters are for atoms at rest. Velocities are for the γ ray of 73 keV. The splitting has the sign of eQVzz, for the ground level's tabulated quadrupole moment Q of +751 mb (Stone, IAEA, INDC(NDS)-0833, 2021).", "By Löwdin's projections in our DFT code, Ir's d orbitals hold 8.09 electrons, and dxy + dx²−y² − (dxz + dyz)/2 − dz² is −0.02, with z along the axis of Vzz. These counts move charge from anions to cations, so they compare only between sites with like neighbours, and to about 0.03 electron. A positive imbalance makes Vzz more positive, but uneven p orbitals, which aren't counted, often outweigh it.", "The isomer shift is against Ir metal, from the density at the nucleus by a straight line that is fitted to the measured shifts of 7 sites. So few sites make the known error itself unsure, and five of them are complex ions, which we calculated in salts of our own choice. Any hyperfine field from the 4f moments of Tm is left out."]}, "run_times": {"this_property": ["Our DFT code, r²SCAN single point with electric field gradients (38 atoms, 144 k-points): 97 s on 4 vCPUs (Intel Xeon).", "Our DFT code, r²SCAN single point with electric field gradients on a coarser k-mesh as a check (38 atoms, 80 k-points): 98 s on 4 vCPUs (Intel Xeon).", "Our DFT code, r²SCAN single point (38 atoms, 144 k-points): 42 s on 16 vCPUs (AMD EPYC).", "Together these used 24 vCPU-minutes."]}}